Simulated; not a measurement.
{"material": "amorphous Ti₀.₉Zr₀.₁O₁.₇₁N₀.₁₉ on SiGe", "family": "amorphous insulators on silicon, germanium and other cubic channels", "design": {"channel": "SiGe", "host": "Ti", "guest": "Zr", "share": 0.1, "nitrogen": 0.1}, "what": "one periodic stack of amorphous Ti₀.₉Zr₀.₁O₁.₇₁N₀.₁₉ and SiGe(001), with two interfaces", "formula": "Ti38Zr4Ge44N10O85Si44", "method": "A stack is periodic, with two abrupt interfaces on SiGe(001), and has no native oxide, interlayer, hydrogen or fixed charge. The insulator has just enough extra anions to take the electrons of the faces' cut bonds. The channel is an unstrained, ordered cell of eight atoms, and not a random alloy. The insulator was melted and quenched between the faces by the learned potential PET-MAD, with every mass set to 25 u, under restraints that keep the channel whole, its back bonds free of anions, the anions apart and the film unpolarised. Then r²SCAN relaxed it for up to about eight steps at one k-point, with the channel's inner planes held, and lined up the two sides by the potentials at their atoms. The insulator's edges are medians over 6 cells of the glass alone, which PET-MAD quenched and r²SCAN relaxed. They are from PBE0 with 1/ε∞ of exact exchange, in one snapshot of PET-MAD's zero-point and 300 K vibrations. The channel's edges are HSE06's at r²SCAN's lattice, with the valence edge raised as spin–orbit coupling raises r²SCAN's. The code is our DFT code, but for the channel's lattice and spin–orbit shift and the glass's ε∞, which are VASP's.", "check_against_measurements": {"summary": "This method failed its check, against internal photoemission from one group on 12 channels and photoemission from seven groups on silicon. Between channels, a change in the insulator's conduction edge over the channel's valence edge was 0.68 eV off (root mean square), where 0.5 was allowed and predicting no change gives 0.70. A change of insulator was 0.69 eV off for electrons, against 0.64, and 0.87 for holes, against 0.92. Without silica, both were about twice as far off as predicting no change. Against internal photoemission, the conduction edges of insulators other than silica lay 0.5 eV too low on silicon, on average, and 0.5 eV too high on germanium. Barriers for holes were 0.7 eV too high on average, and Al₂O₃'s and HfO₂'s on silicon 0.9 to 2.3 eV too high. Nine of the alloy channels weren't compared, SiGe among them. The channel's gap, which the barrier for electrons subtracts, is unchecked, as are the density, the permittivity and the bonds.", "properties": {}}, "caveats": ["The potential feels no long-range field, and it sets where the ions near the interface end up, and so the interface's dipole. Melting eight pairs again in r²SCAN moved their mean barriers by up to 0.7 eV, and the standard errors leave that out.", "A stack has a gap if r²SCAN gives it over 0.3 eV at its one k-point. The others are averaged in, and the mean is unsound if they are the majority.", "By our own rule, a cell is partly crystallised if its cations' strongest Bragg peak is over half a perfect crystal's. Glassy ones have 0.15 to 0.4 of it, and some lie between.", "The hybrid's gaps of these glasses can miss those of real films by about 2 eV either way. Silica's is 9.9 eV against a measured 8.9 (Afanas'ev and Stesmans, 2000)."], "this_stack": {"electron_barrier_ev": 0.78, "hole_barrier_ev": 2.415, "r2scan_gap_at_one_k_point_ev": 1.053}, "mean_of_all_stacks": {"electron_barrier_ev": 0.428, "hole_barrier_ev": 2.77, "percent_with_a_gap": 80.0}, "partly_crystallised": false, "strongest_bragg_peak_of_the_cations": 0.271, "mean_atom_of_the_channel_faces": {"bonds_to_insulator_anions": 2.0, "bonds_to_insulator_cations": 0.062, "bonds_along_the_face": 0.0, "share_with_under_four_bonds": 0.0}, "largest_force_left_ev_angstrom": 0.251, "quench_ps": 14.1, "structure_from_learned_potential": {"lattice_angstrom": [[11.106, 0.0, 0.0], [0.0, 11.106, 0.0], [0.0, 0.0, 31.067]], "sites_fractional": [["Si", 0.001, 0.9606, 0.4543], ["Ge", 0.2676, 0.2704, 0.449], ["Si", 0.9798, 0.4808, 0.4453], ["Ge", 0.2706, 0.7685, 0.4424], ["Si", 0.4929, 0.9701, 0.4564], ["Ge", 0.7744, 0.2734, 0.4459], ["Si", 0.4799, 0.4794, 0.4444], ["Ge", 0.7676, 0.7798, 0.4465], ["Si", 0.121, 0.3746, 0.4028], ["Ge", 0.3896, 0.1197, 0.4091], ["Si", 0.1229, 0.8739, 0.4002], ["Ge", 0.3821, 0.6214, 0.4], ["Si", 0.6246, 0.3769, 0.402], ["Ge", 0.8955, 0.1185, 0.4092], ["Si", 0.6208, 0.8825, 0.403], ["Ge", 0.8774, 0.6264, 0.4033], ["Si", 0.0042, 0.246, 0.359], ["Ge", 0.252, 0.0065, 0.3598], ["Si", 0.0023, 0.7479, 0.3574], ["Ge", 0.2442, 0.5011, 0.3576], ["Si", 0.5034, 0.247, 0.3595], ["Ge", 0.752, 0.0078, 0.3604], ["Si", 0.5064, 0.7515, 0.3577], ["Ge", 0.7466, 0.504, 0.3579], ["Si", 0.1223, 0.125, 0.3128], ["Ge", 0.3778, 0.375, 0.3128], ["Si", 0.1223, 0.625, 0.3128], ["Ge", 0.3778, 0.875, 0.3128], ["Si", 0.6223, 0.125, 0.3128], ["Ge", 0.8778, 0.375, 0.3128], ["Si", 0.6223, 0.625, 0.3128], ["Ge", 0.8778, 0.875, 0.3128], ["Si", 0.0027, 0.0, 0.2681], ["Ge", 0.2472, 0.25, 0.2681], ["Si", 0.0027, 0.5, 0.2681], ["Ge", 0.2472, 0.75, 0.2681], ["Si", 0.5027, 0.0, 0.2681], ["Ge", 0.7472, 0.25, 0.2681], ["Si", 0.5027, 0.5, 0.2681], ["Ge", 0.7472, 0.75, 0.2681], ["Si", 0.1223, 0.375, 0.2234], ["Ge", 0.3778, 0.125, 0.2234], ["Si", 0.1223, 0.875, 0.2234], ["Ge", 0.3778, 0.625, 0.2234], ["Si", 0.6223, 0.375, 0.2234], ["Ge", 0.8778, 0.125, 0.2234], ["Si", 0.6223, 0.875, 0.2234], ["Ge", 0.8778, 0.625, 0.2234], ["Si", 0.0027, 0.25, 0.1787], ["Ge", 0.2472, 0.0, 0.1787], ["Si", 0.0027, 0.75, 0.1787], ["Ge", 0.2472, 0.5, 0.1787], ["Si", 0.5027, 0.25, 0.1787], ["Ge", 0.7472, 0.0, 0.1787], ["Si", 0.5027, 0.75, 0.1787], ["Ge", 0.7472, 0.5, 0.1787], ["Si", 0.1223, 0.125, 0.1341], ["Ge", 0.3778, 0.375, 0.1341], ["Si", 0.1223, 0.625, 0.1341], ["Ge", 0.3778, 0.875, 0.1341], ["Si", 0.6223, 0.125, 0.1341], ["Ge", 0.8778, 0.375, 0.1341], ["Si", 0.6223, 0.625, 0.1341], ["Ge", 0.8778, 0.875, 0.1341], ["Si", 0.0031, 0.9998, 0.0876], ["Ge", 0.2486, 0.2454, 0.0871], ["Si", 0.0013, 0.5005, 0.0889], ["Ge", 0.2406, 0.7548, 0.0915], ["Si", 0.5016, 0.001, 0.0896], ["Ge", 0.7405, 0.2578, 0.0902], ["Si", 0.5043, 0.5, 0.0883], ["Ge", 0.7502, 0.747, 0.0865], ["Si", 0.1138, 0.3682, 0.0449], ["Ge", 0.3814, 0.1205, 0.0416], ["Si", 0.1207, 0.8686, 0.042], ["Ge", 0.376, 0.6341, 0.0507], ["Si", 0.6184, 0.3749, 0.0403], ["Ge", 0.8762, 0.1368, 0.0489], ["Si", 0.6171, 0.8746, 0.0451], ["Ge", 0.8826, 0.6207, 0.04], ["Si", 0.9769, 0.2634, 0.9986], ["Ge", 0.2778, 0.9629, 0.9983], ["Si", 0.0259, 0.724, 0.9943], ["Ge", 0.2349, 0.5163, 0.0094], ["Si", 0.5153, 0.2317, 0.9953], ["Ge", 0.7259, 0.0321, 0.0076], ["Si", 0.4806, 0.7619, 0.0027], ["Ge", 0.7707, 0.4753, 0.9935], ["N", 0.6556, 0.889, 0.8168], ["O", 0.4164, 0.3471, 0.782], ["Ti", 0.1273, 0.5392, 0.7161], ["O", 0.3485, 0.9259, 0.6515], ["O", 0.3239, 0.5106, 0.882], ["Ti", 0.9433, 0.2896, 0.743], ["O", 0.077, 0.5855, 0.5781], ["O", 0.8531, 0.81, 0.7646], ["O", 0.6938, 0.7613, 0.4967], ["O", 0.3122, 0.2258, 0.7195], ["Ti", 0.1627, 0.675, 0.6257], ["Ti", 0.5646, 0.253, 0.786], ["Ti", 0.7245, 0.6712, 0.6333], ["O", 0.357, 0.9862, 0.7385], ["O", 0.8822, 0.361, 0.979], ["Ti", 0.2011, 0.5705, 0.914], ["O", 0.3032, 0.4846, 0.9594], ["Zr", 0.032, 0.3792, 0.8594], ["Zr", 0.5132, 0.9721, 0.773], ["Ti", 0.2677, 0.8686, 0.6978], ["N", 0.6245, 0.6586, 0.7748], ["Ti", 0.0418, 0.1376, 0.812], ["O", 0.8902, 0.8019, 0.8625], ["Ti", 0.0277, 0.4275, 0.6047], ["Ti", 0.0672, 0.7777, 0.8773], ["Ti", 0.7134, 0.4453, 0.8586], ["O", 0.642, 0.6034, 0.8653], ["Ti", 0.465, 0.5966, 0.6583], ["N", 0.5938, 0.5487, 0.6183], ["O", 0.1411, 0.9472, 0.7329], ["O", 0.9471, 0.3651, 0.6535], ["O", 0.0401, 0.4194, 0.7348], ["O", 0.114, 0.8081, 0.8249], ["Ti", 0.3836, 0.1245, 0.8631], ["O", 0.225, 0.2555, 0.504], ["O", 0.3712, 0.8868, 0.4609], ["O", 0.0309, 0.9485, 0.9015], ["O", 0.0999, 0.5432, 0.6572], ["Ti", 0.7657, 0.3486, 0.5431], ["O", 0.501, 0.7264, 0.5537], ["O", 0.6808, 0.1773, 0.8238], ["O", 0.3385, 0.9676, 0.871], ["O", 0.0838, 0.9753, 0.4978], ["Ti", 0.3601, 0.8505, 0.911], ["O", 0.4553, 0.1223, 0.8079], ["O", 0.6949, 0.3117, 0.8937], ["Zr", 0.3871, 0.8181, 0.6019], ["Ti", 0.6518, 0.5049, 0.744], ["Ti", 0.2303, 0.1065, 0.7486], ["O", 0.0708, 0.1726, 0.7471], ["O", 0.1865, 0.8048, 0.5806], ["O", 0.7316, 0.7933, 0.9283], ["O", 0.3737, 0.5797, 0.802], ["Ti", 0.8149, 0.4467, 0.6715], ["Ti", 0.4729, 0.0549, 0.5543], ["O", 0.2265, 0.7484, 0.9066], ["Ti", 0.6808, 0.1527, 0.8787], ["O", 0.0426, 0.1772, 0.9637], ["Ti", 0.544, 0.5537, 0.5444], ["O", 0.8246, 0.9896, 0.9656], ["O", 0.2619, 0.186, 0.9064], ["O", 0.0829, 0.6745, 0.7459], ["Ti", 0.6269, 0.8314, 0.5431], ["O", 0.1713, 0.4081, 0.8198], ["O", 0.1454, 0.7883, 0.6673], ["O", 0.3912, 0.3716, 0.4586], ["O", 0.2216, 0.9909, 0.9464], ["O", 0.6497, 0.4074, 0.8043], ["O", 0.5261, 0.1088, 0.8909], ["O", 0.8454, 0.5678, 0.6267], ["O", 0.5148, 0.5567, 0.4864], ["O", 0.9202, 0.3733, 0.5657], ["N", 0.5553, 0.9912, 0.5064], ["O", 0.8696, 0.4614, 0.8559], ["O", 0.593, 0.8761, 0.7212], ["O", 0.8779, 0.3906, 0.4644], ["O", 0.2133, 0.1137, 0.8071], ["O", 0.7924, 0.0132, 0.8796], ["Ti", 0.7226, 0.7534, 0.7316], ["N", 0.3915, 0.8581, 0.9748], ["O", 0.2653, 0.4909, 0.526], ["Ti", 0.8186, 0.9166, 0.8293], ["O", 0.7288, 0.2428, 0.4989], ["O", 0.754, 0.8272, 0.6681], ["O", 0.1293, 0.6214, 0.9801], ["N", 0.7326, 0.6083, 0.6995], ["O", 0.4586, 0.425, 0.5646], ["O", 0.9432, 0.2795, 0.8015], ["O", 0.5315, 0.7569, 0.6473], ["Ti", 0.2927, 0.3332, 0.5503], ["O", 0.1428, 0.4002, 0.9124], ["Ti", 0.6386, 0.6667, 0.923], ["O", 0.3394, 0.9525, 0.5515], ["Ti", 0.5621, 0.3825, 0.6159], ["O", 0.8847, 0.8787, 0.466], ["O", 0.8353, 0.1803, 0.7149], ["O", 0.0428, 0.5493, 0.4849], ["Zr", 0.0363, 0.8326, 0.7671], ["N", 0.2129, 0.744, 0.4975], ["O", 0.347, 0.7376, 0.717], ["Ti", 0.3298, 0.4339, 0.824], ["O", 0.3986, 0.3113, 0.8639], ["O", 0.5791, 0.3235, 0.7298], ["O", 0.9528, 0.997, 0.8037], ["O", 0.2769, 0.4792, 0.7237], ["O", 0.4013, 0.199, 0.5625], ["O", 0.6652, 0.2856, 0.5815], ["O", 0.5442, 0.6638, 0.972], ["Ti", 0.8653, 0.8945, 0.922], ["Ti", 0.1982, 0.8839, 0.529], ["Ti", 0.1515, 0.5978, 0.5243], ["Ti", 0.5751, 0.7496, 0.8299], ["O", 0.4471, 0.8043, 0.7969], ["O", 0.6946, 0.4971, 0.5378], ["O", 0.7249, 0.7756, 0.5849], ["O", 0.4386, 0.3941, 0.6564], ["O", 0.6101, 0.1176, 0.7486], ["O", 0.5458, 0.946, 0.5942], ["O", 0.1697, 0.3482, 0.5895], ["O", 0.9716, 0.7748, 0.9499], ["O", 0.4389, 0.2907, 0.9567], ["O", 0.0659, 0.6071, 0.8815], ["Ti", 0.3968, 0.3693, 0.7173], ["N", 0.4994, 0.5414, 0.7177], ["O", 0.7292, 0.5343, 0.9427], ["O", 0.6901, 0.3403, 0.6596], ["O", 0.6246, 0.1391, 0.9813], ["N", 0.3275, 0.6486, 0.6261], ["O", 0.8079, 0.4101, 0.7307], ["O", 0.4955, 0.77, 0.8906], ["Ti", 0.6843, 0.197, 0.6995], ["Ti", 0.3203, 0.343, 0.9167], ["Ti", 0.6156, 0.9099, 0.6615], ["O", 0.6393, 0.0725, 0.6644], ["Ti", 0.4395, 0.6598, 0.7581], ["Ti", 0.1078, 0.0979, 0.9171], ["N", 0.0429, 0.1916, 0.8694]]}, "structure_after_r2scan": {"lattice_angstrom": [[11.106, 0.0, 0.0], [0.0, 11.106, 0.0], [0.0, 0.0, 31.067]], "sites_fractional": [["Si", 0.0032, 0.9522, 0.4514], ["Ge", 0.2662, 0.2694, 0.4478], ["Si", 0.9808, 0.4764, 0.4467], ["Ge", 0.2678, 0.7599, 0.437], ["Si", 0.4782, 0.9638, 0.4569], ["Ge", 0.7766, 0.2659, 0.4442], ["Si", 0.4816, 0.4762, 0.4437], ["Ge", 0.7656, 0.7772, 0.4452], ["Si", 0.1211, 0.3738, 0.4026], ["Ge", 0.3857, 0.1182, 0.4094], ["Si", 0.123, 0.8688, 0.3969], ["Ge", 0.3885, 0.6185, 0.3984], ["Si", 0.6265, 0.372, 0.4023], ["Ge", 0.8982, 0.1147, 0.4084], ["Si", 0.616, 0.8794, 0.404], ["Ge", 0.8787, 0.6239, 0.4046], ["Si", 0.0041, 0.2458, 0.3583], ["Ge", 0.2514, 0.0053, 0.3586], ["Si", 0.9986, 0.7448, 0.3562], ["Ge", 0.2449, 0.5002, 0.3571], ["Si", 0.502, 0.2459, 0.3592], ["Ge", 0.7501, 0.005, 0.3604], ["Si", 0.5071, 0.7517, 0.3564], ["Ge", 0.7471, 0.5022, 0.3581], ["Si", 0.1223, 0.125, 0.3128], ["Ge", 0.3778, 0.375, 0.3128], ["Si", 0.1223, 0.625, 0.3128], ["Ge", 0.3778, 0.875, 0.3128], ["Si", 0.6223, 0.125, 0.3128], ["Ge", 0.8778, 0.375, 0.3128], ["Si", 0.6223, 0.625, 0.3128], ["Ge", 0.8778, 0.875, 0.3128], ["Si", 0.0027, 0.0, 0.2681], ["Ge", 0.2472, 0.25, 0.2681], ["Si", 0.0027, 0.5, 0.2681], ["Ge", 0.2472, 0.75, 0.2681], ["Si", 0.5027, 0.0, 0.2681], ["Ge", 0.7472, 0.25, 0.2681], ["Si", 0.5027, 0.5, 0.2681], ["Ge", 0.7472, 0.75, 0.2681], ["Si", 0.1223, 0.375, 0.2234], ["Ge", 0.3778, 0.125, 0.2234], ["Si", 0.1223, 0.875, 0.2234], ["Ge", 0.3778, 0.625, 0.2234], ["Si", 0.6223, 0.375, 0.2234], ["Ge", 0.8778, 0.125, 0.2234], ["Si", 0.6223, 0.875, 0.2234], ["Ge", 0.8778, 0.625, 0.2234], ["Si", 0.0027, 0.25, 0.1787], ["Ge", 0.2472, 0.0, 0.1787], ["Si", 0.0027, 0.75, 0.1787], ["Ge", 0.2472, 0.5, 0.1787], ["Si", 0.5027, 0.25, 0.1787], ["Ge", 0.7472, 0.0, 0.1787], ["Si", 0.5027, 0.75, 0.1787], ["Ge", 0.7472, 0.5, 0.1787], ["Si", 0.1223, 0.125, 0.1341], ["Ge", 0.3778, 0.375, 0.1341], ["Si", 0.1223, 0.625, 0.1341], ["Ge", 0.3778, 0.875, 0.1341], ["Si", 0.6223, 0.125, 0.1341], ["Ge", 0.8778, 0.375, 0.1341], ["Si", 0.6223, 0.625, 0.1341], ["Ge", 0.8778, 0.875, 0.1341], ["Si", 0.0021, 0.0004, 0.088], ["Ge", 0.2478, 0.2469, 0.0874], ["Si", 0.0002, 0.5016, 0.0891], ["Ge", 0.2406, 0.7545, 0.0917], ["Si", 0.4999, 0.0025, 0.0895], ["Ge", 0.7401, 0.2586, 0.0903], ["Si", 0.5025, 0.5016, 0.0885], ["Ge", 0.7482, 0.7499, 0.0869], ["Si", 0.1137, 0.3702, 0.0444], ["Ge", 0.38, 0.1231, 0.0411], ["Si", 0.1211, 0.8702, 0.0423], ["Ge", 0.3758, 0.6356, 0.0493], ["Si", 0.6164, 0.377, 0.0404], ["Ge", 0.8762, 0.1371, 0.0484], ["Si", 0.6154, 0.8768, 0.0441], ["Ge", 0.8815, 0.6245, 0.0407], ["Si", 0.9738, 0.2681, 0.9989], ["Ge", 0.2759, 0.9654, 0.999], ["Si", 0.0253, 0.7268, 0.9955], ["Ge", 0.2322, 0.5195, 0.0089], ["Si", 0.5139, 0.2356, 0.9954], ["Ge", 0.7231, 0.0364, 0.0073], ["Si", 0.4775, 0.7665, 0.0014], ["Ge", 0.7702, 0.4779, 0.9962], ["N", 0.6532, 0.8869, 0.816], ["O", 0.4063, 0.3382, 0.7815], ["Ti", 0.1199, 0.5368, 0.718], ["O", 0.3908, 0.9063, 0.6554], ["O", 0.3164, 0.5104, 0.881], ["Ti", 0.9321, 0.2889, 0.7414], ["O", 0.0673, 0.5662, 0.5802], ["O", 0.8498, 0.804, 0.7544], ["O", 0.6899, 0.7591, 0.4954], ["O", 0.3052, 0.2159, 0.7163], ["Ti", 0.1577, 0.6612, 0.6238], ["Ti", 0.5561, 0.2486, 0.787], ["Ti", 0.708, 0.6631, 0.6318], ["O", 0.3492, 0.9826, 0.7381], ["O", 0.878, 0.3644, 0.9795], ["Ti", 0.1924, 0.5739, 0.9133], ["O", 0.2978, 0.4886, 0.9581], ["Zr", 0.0263, 0.3769, 0.8584], ["Zr", 0.5026, 0.9678, 0.7746], ["Ti", 0.2724, 0.8657, 0.6966], ["N", 0.6173, 0.6536, 0.7734], ["Ti", 0.033, 0.1368, 0.8099], ["O", 0.885, 0.809, 0.8619], ["Ti", 0.0196, 0.4114, 0.6045], ["Ti", 0.0652, 0.7844, 0.8751], ["Ti", 0.7087, 0.4445, 0.8565], ["O", 0.6415, 0.6011, 0.8655], ["Ti", 0.4575, 0.5688, 0.6562], ["N", 0.5874, 0.5256, 0.6146], ["O", 0.1336, 0.9445, 0.7267], ["O", 0.943, 0.359, 0.6561], ["O", 0.0235, 0.4261, 0.738], ["O", 0.1056, 0.8111, 0.8219], ["Ti", 0.3849, 0.1259, 0.8672], ["O", 0.2291, 0.2492, 0.5033], ["O", 0.3507, 0.8853, 0.465], ["O", 0.0287, 0.95, 0.9], ["O", 0.0897, 0.548, 0.6604], ["Ti", 0.7597, 0.3258, 0.5431], ["O", 0.4933, 0.7124, 0.5531], ["O", 0.6722, 0.1756, 0.8264], ["O", 0.3349, 0.9699, 0.874], ["O", 0.0913, 0.9595, 0.494], ["Ti", 0.364, 0.8443, 0.9098], ["O", 0.4482, 0.1177, 0.8108], ["O", 0.6912, 0.3183, 0.8945], ["Zr", 0.383, 0.7937, 0.6018], ["Ti", 0.6437, 0.5003, 0.7427], ["Ti", 0.2152, 0.0999, 0.7449], ["O", 0.0606, 0.1729, 0.7434], ["O", 0.1906, 0.7612, 0.5691], ["O", 0.7303, 0.7959, 0.9277], ["O", 0.366, 0.5738, 0.8], ["Ti", 0.805, 0.439, 0.6696], ["Ti", 0.465, 0.0402, 0.5571], ["O", 0.2251, 0.7492, 0.9041], ["Ti", 0.678, 0.1581, 0.8817], ["O", 0.0329, 0.186, 0.9612], ["Ti", 0.5414, 0.5353, 0.5446], ["O", 0.8222, 0.9949, 0.9649], ["O", 0.2576, 0.1903, 0.9066], ["O", 0.0835, 0.6818, 0.7428], ["Ti", 0.6194, 0.8198, 0.5427], ["O", 0.1661, 0.4035, 0.8188], ["O", 0.1665, 0.8025, 0.6554], ["O", 0.3867, 0.3731, 0.4563], ["O", 0.2054, 0.0033, 0.9504], ["O", 0.6396, 0.4028, 0.8037], ["O", 0.5256, 0.1096, 0.8947], ["O", 0.8311, 0.5552, 0.626], ["O", 0.5149, 0.551, 0.4863], ["O", 0.9131, 0.3516, 0.567], ["N", 0.5385, 0.9816, 0.5072], ["O", 0.865, 0.4607, 0.8527], ["O", 0.5718, 0.8651, 0.7222], ["O", 0.8766, 0.3843, 0.4621], ["O", 0.199, 0.102, 0.8027], ["O", 0.7897, 0.0213, 0.8813], ["Ti", 0.7137, 0.7508, 0.727], ["N", 0.3859, 0.8604, 0.9727], ["O", 0.2625, 0.4838, 0.5295], ["Ti", 0.8115, 0.9287, 0.8323], ["O", 0.7334, 0.2262, 0.4969], ["O", 0.726, 0.8179, 0.6663], ["O", 0.1265, 0.6245, 0.9792], ["N", 0.7231, 0.5985, 0.6982], ["O", 0.4547, 0.4045, 0.562], ["O", 0.9332, 0.2765, 0.7997], ["O", 0.5275, 0.726, 0.6443], ["Ti", 0.2885, 0.3203, 0.5517], ["O", 0.1359, 0.4035, 0.911], ["Ti", 0.6412, 0.6652, 0.9235], ["O", 0.3338, 0.9337, 0.5567], ["Ti", 0.5558, 0.3603, 0.6142], ["O", 0.8839, 0.8758, 0.4637], ["O", 0.8243, 0.1717, 0.7148], ["O", 0.0402, 0.5339, 0.489], ["Zr", 0.0268, 0.836, 0.7635], ["N", 0.2053, 0.7229, 0.4894], ["O", 0.3289, 0.7316, 0.7196], ["Ti", 0.3238, 0.4305, 0.8241], ["O", 0.3967, 0.312, 0.8644], ["O", 0.5698, 0.3158, 0.7297], ["O", 0.941, 0.9969, 0.8008], ["O", 0.267, 0.4666, 0.7215], ["O", 0.3922, 0.1842, 0.567], ["O", 0.6554, 0.2598, 0.5796], ["O", 0.5391, 0.6685, 0.97], ["Ti", 0.8658, 0.8946, 0.9236], ["Ti", 0.2099, 0.8634, 0.5205], ["Ti", 0.1513, 0.5927, 0.5269], ["Ti", 0.5762, 0.7453, 0.8285], ["O", 0.443, 0.7998, 0.7985], ["O", 0.69, 0.4728, 0.5355], ["O", 0.7197, 0.7556, 0.5823], ["O", 0.4341, 0.3811, 0.6558], ["O", 0.6011, 0.1119, 0.7508], ["O", 0.5468, 0.9268, 0.5931], ["O", 0.1628, 0.3337, 0.5905], ["O", 0.9689, 0.7794, 0.9515], ["O", 0.4364, 0.2942, 0.9565], ["O", 0.0584, 0.6141, 0.8814], ["Ti", 0.3877, 0.3578, 0.7173], ["N", 0.489, 0.5341, 0.7174], ["O", 0.7318, 0.5402, 0.9452], ["O", 0.6827, 0.3254, 0.6581], ["O", 0.6236, 0.1437, 0.9803], ["N", 0.3203, 0.6239, 0.6249], ["O", 0.7945, 0.4002, 0.7296], ["O", 0.4962, 0.7678, 0.8888], ["Ti", 0.6737, 0.1892, 0.7002], ["Ti", 0.3158, 0.3483, 0.9171], ["Ti", 0.5811, 0.9052, 0.6625], ["O", 0.6196, 0.0629, 0.6662], ["Ti", 0.4344, 0.657, 0.7577], ["Ti", 0.1039, 0.1009, 0.9175], ["N", 0.0388, 0.1909, 0.8669]]}, "definitions": "The barrier for holes is the channel's valence edge less the insulator's, and that for electrons is the insulator's conduction edge less the channel's. By our own rule, the glass's valence edge passes over one filled level for every 20 anions, which in oxides usually puts it 0.2 to 0.7 eV under the highest, and with nitrogen can put it further. Its conduction edge passes over up to as many empty levels that are spread over fewer than ten atoms.", "run_times": ["r²SCAN and HSE06 on the channel's crystal in our DFT code (8 atoms): 40 s on 16 vCPUs (AMD EPYC).", "melt, quench and vibrations of the glass with PET-MAD, 6 runs (105 atoms): 2,670 to 7,384 s each on 4 vCPUs (AMD EPYC).", "r²SCAN relaxation of the glass in our DFT code, 6 runs (105 atoms): 166 to 829 s each on 16 vCPUs (AMD EPYC, Intel Xeon).", "levels of the glass in our DFT code, once with HSE06 and twice with dielectric-dependent PBE0, 6 runs (105 atoms): 437 to 533 s each on 16 vCPUs (AMD EPYC, Intel Xeon).", "melt and quench of the insulator on the channel with PET-MAD, 10 runs (225 atoms): 914 to 1,251 s each on 16 vCPUs (AMD EPYC, Intel Xeon).", "r²SCAN relaxation of the stack in our DFT code, 10 runs (225 atoms): 225 to 494 s each on 16 vCPUs (AMD EPYC, Intel Xeon)."]}